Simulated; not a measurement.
{"property": "adsorption energy", "adsorbate": "AlMe2Cl", "adsorbate_name": "chlorodimethylaluminium", "adsorbate_formula": "C2H6AlCl", "surface": "bare Au(111)", "series": ["Adsorption of the methylaluminium chlorides on bare Au(111), changing the number of Cl", "Adsorption of compounds of Al on bare Au(111), changing the ligands", "Adsorption of AlMe2Cl on the close-packed faces of bare metals, changing the metal"], "definition": "The energy of the slab with one adsorbate, less those of the relaxed clean slab and the free adsorbate, so that a negative one means binding. It has no zero-point, thermal or spin–orbit term.", "method": "Plane-wave PAW DFT, with a dipole correction and Gaussian smearing of 0.2 eV, extrapolated to none. r²SCAN+rVV10 relaxed the slabs at a cutoff of 570 eV with a shifted 2×2 mesh, and their energies are single points with a shifted 4×4 mesh. rev-vdW-DF2 and vdW-DF2 each relaxed the lowest structure and its references again, with no search of its own (so a looser form may be lower in it) and with the slab scaled to its own lattice, at 510 eV (570 for vdW-DF2). The free adsorbate is in a box, at Γ with 0.01 eV of smearing, relaxed from a conformer that the learned potential OrbMol chose. The DFT code's cutoffs are the middle of a smooth edge, and its single points have its search for lower electronic states. The slab's runs have no spin.", "slab": "The slab was cut from the bulk crystal, with 4 atomic layers. The lowest 2 are held at the bulk's places. Its cell has 64 Au, and one adsorbate on one side, which is 0.86 per nm².", "search": "The learned potential PET-MAD with D3 and another learned potential proposed poses from 240 starts and 48 further moves. DFT took a few steps in 10 trials, and went on to relax 4. The search was for the whole molecule, and didn't look for its reactions, whose products may lie much lower. Starts were put in contact, so a barrier may lie between the gas and a structure here.", "known_errors": "Against 16 measured energies of NH₃ and small organic molecules on Cu, Ag, Au and Pt, r²SCAN+rVV10 failed our check. It missed them by 0.22 eV on average (31% of their mean), always binding too strongly, and changes between like cases by 0.22 eV (42%). The other methods' errors in the energies were 11% in rev-vdW-DF2, 34% in vdW-DF2 and 55% in RPBE (4 cases). None of those adsorbates had Al or Cl. Against the RPA on its own structures, on Cu, Ru, Mo and TiN, r²SCAN+rVV10 bound molecules more strongly by 0.42 eV on average (44%, in 38 cases), and atoms and radicals by 0.45 eV (12%, in 17). rev-vdW-DF2 did so by 21% and 13%. In 70 random cases, two searches that were at least as thorough as this one differed by over 0.05 eV in five (by up to 1.2 eV, or about 50%), and in a sixth only one of them found a minimum with the molecule whole. So a lower structure is missed in a few per cent or more. In 25 cases, 1.3 to 2 times the area moved the energy by 0.02 eV on average (1%), and 0.19 at most. On ten metallic faces two more held layers moved CO's and O's energies by 0.06 eV on average (2%), and by 0.13 at most.", "notes": ["The slab lacks the real face's herringbone reconstruction.", "The energies count from a single molecule, but its vapour can be largely dimers or larger clusters, from which it would bind less strongly."], "adsorption_energy_eV": {"r²SCAN+rVV10": -1.09, "rev-vdW-DF2": -0.84, "vdW-DF2": -0.58}, "agreement": "The 3 functionals agree on the sign. They span 0.51 eV, or 47% of r²SCAN+rVV10's value.", "the_same_from_half_of_[AlMe2Cl]2_eV": {"r²SCAN+rVV10": -0.37, "rev-vdW-DF2": -0.2, "vdW-DF2": -0.06}, "log10_of_the_desorption_rate_per_s": {"about": "Only an estimate, which takes the binding energy for the barrier. Its prefactor of 1e16 per second is assumed, and could be off by two or three powers of ten. Each 0.1 eV of error in the energy is about another, and r²SCAN+rVV10 mostly binds too strongly, so the true rate is probably higher, and may lie outside the range. A reaction may come first.", "150 °C": {"r²SCAN+rVV10": 3, "range_over_the_functionals": [3, 9]}, "300 °C": {"r²SCAN+rVV10": 6, "range_over_the_functionals": [6, 11]}}, "in_r²SCAN+rVV10": {"geometry": {"about": "A bond here is a distance within 0.4 Å of the sum of two covalent radii, or 0.3 Å with H.", "binding": "Its Al is bonded to 2 Au of the surface; its Cl is bonded to 1 Au of the surface.", "bonds_to_the_surface": {"adsorbate Al (which had bonds to 2 C and 1 Cl) to surface Au": {"ang": [2.78, 2.82], "bond_index_ICOBI": [0.25, 0.23]}, "adsorbate Cl (which had bonds to 1 Al) to surface Au": {"ang": [2.7], "bond_index_ICOBI": [0.11]}}, "height_of_its_lowest_Al_over_the_outermost_Au_ang": 2.41, "its_most_changed_bonds_free_and_adsorbed_ang": {"Al–Cl": [[2.112, 2.216]], "Al–C": [[1.937, 1.97], [1.937, 1.969]]}, "angles_free_and_adsorbed_deg": {"at its bonded Al": [[116.4, 116.5, 127.1], [109.4, 109.7, 117.5]]}, "largest_move_in_the_slab_but_for_H_ang": {"Au": 0.05}, "shortest_distance_to_its_periodic_images_ang": 6.39}, "parts_of_the_energy_eV": {"straining_the_slab": 0.02, "straining_the_adsorbate": 0.52, "between_its_periodic_images_without_the_slab": 0.0, "joining_the_two_in_those_shapes": -1.63}, "rVV10's_term_within_the_whole_eV": -0.52, "bader_charges_e": {"net_on_the_adsorbate's_atoms": 0.18, "at_its_closest_bonds_before_and_after": {"adsorbate Al (which had bonds to 2 C and 1 Cl)": [2.36, 2.33], "adsorbate Cl (which had bonds to 1 Al)": [-0.85, -0.74], "surface Au": [-0.03, -0.19]}}, "dipole_of_the_free_adsorbate_debye": 2.09, "work_function_clean_and_covered_eV": [5.26, 5.24], "d_band_centre_of_the_clean_site_from_the_fermi_level_eV": {"Au": -3.66}, "other_relaxed_structures": [{"binding": "Its Al is bonded to 1 Au of the surface; its Cl is bonded to 1 Au of the surface.", "closest_bonds": ["adsorbate Al (which had bonds to 2 C and 1 Cl) to surface Au, 2.63 Å", "adsorbate Cl (which had bonds to 1 Al) to surface Au, 2.71 Å"], "energy_from_the_same_zero_eV": -1.08}], "structure": {"about": "In Å, from the slab's nearest atom, with z along the outward normal.", "cell_ang": [[11.597, 0.0, 0.0], [-5.799, 10.044, 0.0], [0.0, 0.0, 28.0]], "adsorbate": ["Al -1.99 -1.20 2.40", "C -3.49 -0.11 3.07", "H -3.52 0.93 2.75", "H -3.32 -0.11 4.16", "H -4.46 -0.57 2.88", "C -1.82 -3.04 3.09", "H -2.70 -3.65 2.90", "H -1.74 -2.90 4.18", "H -0.93 -3.59 2.78", "Cl -0.09 -0.11 2.70"], "nearest_atoms_of_the_slab": ["Au 0.00 0.00 0.00", "Au -1.51 -2.53 0.01", "Au -2.95 -0.04 0.01", "Au -2.94 -5.06 -0.02", "Au -5.85 -0.02 -0.02", "Au -0.04 -5.05 -0.02", "Au -4.39 2.48 -0.02", "Au -4.42 -2.55 -0.02", "Au -1.50 2.51 -0.03", "Au 1.43 -2.56 -0.03"]}}, "as_the_other_functionals_relaxed_it": {"rev-vdW-DF2": {"lattice_longer_by_percent": 0.8, "bond_from_its_Al_to_Au_ang": 2.81}, "vdW-DF2": {"lattice_longer_by_percent": 6.2, "binding": "Its Al is bonded to 1 Au of the surface.", "bond_from_its_Al_to_Au_ang": 2.86}}, "orbital_levels_from_the_vacuum_eV": {"about": "An empty level within 1.2 eV of the vacuum is left out.", "r²SCAN+rVV10": {"free_adsorbate": {"highest_filled": -6.88}}}, "runs_below": "They are those on the slab with its adsorbate, and any that ran out of memory. The references' had like inputs, and are left out with their warnings. The first steps were stopped after six on purpose, which the DFT code can call a failure.", "run_times": ["relaxations with a learned potential, and not DFT (74 atoms): 25 s on one shared H100.", "search for poses with the learned potential PET-MAD-S 1.6.0 and D3 (74 atoms): 776 s on 16 vCPUs (AMD EPYC).", "r²SCAN+rVV10 first steps from several poses in the DFT code, 3 runs (74 atoms): 869 to 1,883 s each on 8 vCPUs (AMD EPYC).", "r²SCAN+rVV10 relaxation, 4 runs (74 atoms): 137 to 924 s each on 8 vCPUs (AMD EPYC).", "r²SCAN+rVV10 single point, 3 runs (74 atoms): 343 to 850 s each on 16 vCPUs (AMD EPYC).", "rev-vdW-DF2 relaxation (74 atoms): 195 s on 8 vCPUs (AMD EPYC).", "rev-vdW-DF2 single point (74 atoms): 103 s on 16 vCPUs (AMD EPYC).", "vdW-DF2 relaxation (74 atoms): 1,596 s on 8 vCPUs (AMD EPYC).", "vdW-DF2 single point (74 atoms): 196 s on 16 vCPUs (AMD EPYC).", "run in the DFT code that needed more memory: 62 s on 8 vCPUs (AMD EPYC)."]}